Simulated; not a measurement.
{"material": "amorphous Si₇₅Ta₁₆La₉ oxide", "family": "silicate, aluminate and oxynitride glasses", "design": {"Al": 0, "Mg": 0, "Sr": 0, "La": 9, "Y": 0, "Sc": 0, "Ta": 16, "Ti": 0, "nitrogen": 0}, "nominal_atomic_percent": {"Si": 24.71, "Ta": 5.27, "La": 2.96, "O": 67.05}, "method": "A learned potential (a NEP fitted to r²SCAN) cooled 16 melts of about 399 atoms from 3934 K at 7 K/ps in LAMMPS. Anions were kept from pairing in the melts, and any percentage of N in the name is of the anions. The densities and neighbours are the potential's, at 300 K, over the 16 that stayed amorphous. The mean coordination counts the anions around a cation, which lie within 3.2 Å of La, 2.1 Å of Si and 2.6 Å of Ta. The neighbours are counted in the same way. The rest are means over small cells, which the potential quenched faster. r²SCAN in the DFT code relaxed the atoms without spin, in a cell whose volume the potential had set, and HSE06 was run on the result. A gap lies between a cell's highest filled and lowest empty levels at Γ, so tail and defect states count. The formation energy is from the elements' crystals and O₂ and N₂ molecules, with no correction. The quench is many orders of magnitude faster than any real melt's, and the glass has no hydrogen or pores, so a deposited film may be denser or lighter. This composition may crystallise or unmix when it is really melted.", "check_against_measurements": {"summary": "This method's density was compared with 56 measurements on bulk silicate, aluminate and oxynitride glasses, of which 23 were new after the potential's last refit. It was 4% low on average and 11% low at worst, in the only glass with Ta, and a change between two glasses was off by 3.7% (root mean square). Only one glass had Ti, and every one with nitrogen also had Mg, Sr, Sc, Y or La. The number density is the same quantity over the known mean mass, so it has the same errors. No deposited film was compared, and nor was any gap, formation energy or coordination number.", "properties": {"density": {"bar": "met", "least_change_taken_as_resolved": "8%"}, "number density": {"bar": "met", "least_change_taken_as_resolved": "8%"}}}, "density_g_per_cm3": {"mean": 3.341, "standard_error": 0.025}, "atoms_per_nm3": {"mean": 64.221, "standard_error": 0.428}, "mean_coordination": {"mean": 4.386, "standard_error": 0.012}, "formation_energy_ev_per_atom": {"mean": -2.985, "standard_error": 0.006}, "r2scan_gap_ev": {"mean": 4.263, "standard_error": 0.064}, "hse06_gap_ev": {"mean": 5.469, "standard_error": 0.089}, "each_glass_density_g_per_cm3": [3.296, 3.095, 3.332, 3.413, 3.462, 3.252, 3.408, 3.395, 3.262, 3.304, 3.402, 3.352, 3.529, 3.268, 3.319, 3.375], "neighbours": {"La": {"O": {"number": 6.254, "distance_angstrom": 2.546}}, "Si": {"O": {"number": 4.001, "distance_angstrom": 1.625}}, "Ta": {"O": {"number": 5.142, "distance_angstrom": 1.952}}}, "small_cells": {"asked": 6, "relaxed": 6, "with_hse06": 6, "whose_relaxation_ended_early": 0, "with_crystalline_order": 0}, "run_times": ["a learned potential's quench at 7 K/ps in LAMMPS, 4 melts to a run, 4 runs (398 to 400 atoms): 2,519 to 2,548 s each on 4 vCPUs (Intel Xeon).", "a learned potential's quench of 6 small cells in LAMMPS (79 atoms): 148 s on 4 vCPUs (Intel Xeon).", "r²SCAN relaxation, 6 runs (79 to 82 atoms): 47 to 91 s each on 16 vCPUs (AMD EPYC, Intel Xeon).", "r²SCAN single point, 6 runs (79 to 82 atoms): 8 to 14 s each on 16 vCPUs (AMD EPYC, Intel Xeon).", "HSE06 single point, 6 runs (79 to 82 atoms): 11 to 41 s each on 16 vCPUs (AMD EPYC, Intel Xeon)."]}